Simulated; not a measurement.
{"material": "amorphous Ti₀.₆Tb₀.₄O₁.₈ on 4H-SiC", "family": "amorphous insulators on GaN and silicon carbide", "design": {"channel": "4H-SiC", "host": "Ti", "guest": "Tb", "share": 0.4, "nitrogen": 0}, "what": "one periodic stack of amorphous Ti₀.₆Tb₀.₄O₁.₈ and 4H-SiC(0001), with two interfaces", "formula": "Tb14Ti21C120H24O75Si120", "method": "Quenched from the melt with the learned potential PET-MAD, and partly relaxed in r²SCAN (our DFT code) with the channel's inner planes held. The barriers use this stack's line-up, HSE06 edges for the channel, and dielectric-dependent PBE0 edges for the vibrating glass. The channel is two mirrored halves, whose backs are capped with hydrogen and face each other across a gap.", "check_against_measurements": {"summary": "Barriers for holes were compared with 18 photoemission values from three groups, mostly of simple oxides on GaN. A change of insulator within one group's values was 0.63 eV off, against 1.03 eV for predicting no change, but among the metal oxides alone it was hardly better than predicting no change. Barriers for electrons failed the same check (1.6 eV off, no better than no change), and oxynitrides, the interface's own dipole and the other properties are unchecked.", "properties": {"barrier for holes": {"bar": "missed, with an error in a change of 0.63 eV, where 0.5 was allowed and predicting no change gives 1.03", "least_change_taken_as_resolved": "0.65 eV"}}, "failed": {"barrier for electrons": "an error in a change of 1.63 eV, against a bar of 0.50 and 1.60 for predicting no change"}}, "caveats": ["The learned potential treated Tb as Y. DFT has Tb with its 4f shell in the core, so the edges leave out any 4f levels.", "The hybrid's gaps of these glasses can miss those of real films by about 2 eV either way. Silica's is 9.9 eV against a measured 8.9 (Afanas'ev and Stesmans, 2000), and MgO's barriers on GaN are 2.3 eV for holes and 0.1 for electrons, against a measured 1.2 and 2.8 (Supardan and colleagues, 2019)."], "caution": "Some of these results are doubtful; see the notes after them.", "quench_ps": 13.8, "barriers_ev": {"electrons": -0.413, "holes": 2.422}, "r2scan_gap_at_one_k_point_ev": 1.29, "largest_force_left_ev_angstrom": 0.168, "structure_from_learned_potential": {"lattice_angstrom": [[9.228, 5.328, 0.0], [-9.228, 5.328, 0.0], [0.0, 0.0, 44.793]], "sites_fractional": [["Si", 0.9945, 0.4993, 0.6132], ["Si", 0.1666, 0.8368, 0.6133], ["Si", 0.0005, 0.0064, 0.612], ["Si", 0.1655, 0.3413, 0.612], ["Si", 0.3349, 0.6705, 0.6121], ["Si", 0.3298, 0.1722, 0.611], ["Si", 0.4999, 0.5027, 0.6134], ["Si", 0.6675, 0.835, 0.6118], ["Si", 0.5016, 0.0021, 0.6111], ["Si", 0.661, 0.3323, 0.6133], ["Si", 0.8359, 0.6722, 0.6139], ["Si", 0.8331, 0.1682, 0.6123], ["C", 0.1648, 0.6679, 0.5995], ["C", 0.333, 0.0026, 0.5985], ["C", 0.1639, 0.1719, 0.5974], ["C", 0.3348, 0.5048, 0.5981], ["C", 0.5009, 0.8351, 0.5976], ["C", 0.4988, 0.3362, 0.598], ["C", 0.6683, 0.6691, 0.5986], ["C", 0.8328, 0.002, 0.598], ["C", 0.667, 0.169, 0.598], ["C", 0.8301, 0.5018, 0.5993], ["C", 0.0017, 0.8382, 0.5988], ["C", 0.9969, 0.336, 0.5979], ["Si", 0.166, 0.6666, 0.5563], ["Si", 0.333, 0.0002, 0.5559], ["Si", 0.1659, 0.1676, 0.5556], ["Si", 0.3339, 0.5009, 0.556], ["Si", 0.5002, 0.8332, 0.5555], ["Si", 0.5001, 0.3342, 0.5559], ["Si", 0.667, 0.6668, 0.5562], ["Si", 0.8333, 0.0003, 0.5557], ["Si", 0.6669, 0.1674, 0.5558], ["Si", 0.8324, 0.5002, 0.5565], ["Si", 0.0003, 0.8341, 0.5562], ["Si", 0.9992, 0.3338, 0.5559], ["C", 0.1667, 0.5, 0.5417], ["C", 0.3333, 0.8333, 0.5417], ["C", 0.1667, 1.0, 0.5417], ["C", 0.3333, 0.3333, 0.5417], ["C", 0.5, 0.6667, 0.5417], ["C", 0.5, 0.1667, 0.5417], ["C", 0.6667, 0.5, 0.5417], ["C", 0.8333, 0.8333, 0.5417], ["C", 0.6667, 1.0, 0.5417], ["C", 0.8333, 0.3333, 0.5417], ["C", 0.0, 0.6667, 0.5417], ["C", 0.0, 0.1667, 0.5417], ["Si", 0.1667, 0.5, 0.4994], ["Si", 0.3333, 0.8333, 0.4994], ["Si", 0.1667, 1.0, 0.4994], ["Si", 0.3333, 0.3333, 0.4994], ["Si", 0.5, 0.6667, 0.4994], ["Si", 0.5, 0.1667, 0.4994], ["Si", 0.6667, 0.5, 0.4994], ["Si", 0.8333, 0.8333, 0.4994], ["Si", 0.6667, 1.0, 0.4994], ["Si", 0.8333, 0.3333, 0.4994], ["Si", 0.0, 0.6667, 0.4994], ["Si", 0.0, 0.1667, 0.4994], ["C", 0.1667, 0.6667, 0.4853], ["C", 0.3333, 0.0, 0.4853], ["C", 0.1667, 0.1667, 0.4853], ["C", 0.3333, 0.5, 0.4853], ["C", 0.5, 0.8333, 0.4853], ["C", 0.5, 0.3333, 0.4853], ["C", 0.6667, 0.6667, 0.4853], ["C", 0.8333, 0.0, 0.4853], ["C", 0.6667, 0.1667, 0.4853], ["C", 0.8333, 0.5, 0.4853], ["C", 0.0, 0.8333, 0.4853], ["C", 0.0, 0.3333, 0.4853], ["Si", 0.1667, 0.6667, 0.4432], ["Si", 0.3333, 0.0, 0.4432], ["Si", 0.1667, 0.1667, 0.4432], ["Si", 0.3333, 0.5, 0.4432], ["Si", 0.5, 0.8333, 0.4432], ["Si", 0.5, 0.3333, 0.4432], ["Si", 0.6667, 0.6667, 0.4432], ["Si", 0.8333, 0.0, 0.4432], ["Si", 0.6667, 0.1667, 0.4432], ["Si", 0.8333, 0.5, 0.4432], ["Si", 0.0, 0.8333, 0.4432], ["Si", 0.0, 0.3333, 0.4432], ["C", 1.0, 0.5, 0.4292], ["C", 0.1667, 0.8333, 0.4292], ["C", 0.0, 0.0, 0.4292], ["C", 0.1667, 0.3333, 0.4292], ["C", 0.3333, 0.6667, 0.4292], ["C", 0.3333, 0.1667, 0.4292], ["C", 0.5, 0.5, 0.4292], ["C", 0.6667, 0.8333, 0.4292], ["C", 0.5, 1.0, 0.4292], ["C", 0.6667, 0.3333, 0.4292], ["C", 0.8333, 0.6667, 0.4292], ["C", 0.8333, 0.1667, 0.4292], ["Si", 1.0, 0.5, 0.387], ["Si", 0.1667, 0.8333, 0.387], ["Si", 0.0, 0.0, 0.387], ["Si", 0.1667, 0.3333, 0.387], ["Si", 0.3333, 0.6667, 0.387], ["Si", 0.3333, 0.1667, 0.387], ["Si", 0.5, 0.5, 0.387], ["Si", 0.6667, 0.8333, 0.387], ["Si", 0.5, 1.0, 0.387], ["Si", 0.6667, 0.3333, 0.387], ["Si", 0.8333, 0.6667, 0.387], ["Si", 0.8333, 0.1667, 0.387], ["C", 0.1667, 0.6667, 0.3729], ["C", 0.3333, 0.0, 0.3729], ["C", 0.1667, 0.1667, 0.3729], ["C", 0.3333, 0.5, 0.3729], ["C", 0.5, 0.8333, 0.3729], ["C", 0.5, 0.3333, 0.3729], ["C", 0.6667, 0.6667, 0.3729], ["C", 0.8333, 0.0, 0.3729], ["C", 0.6667, 0.1667, 0.3729], ["C", 0.8333, 0.5, 0.3729], ["C", 0.0, 0.8333, 0.3729], ["C", 0.0, 0.3333, 0.3729], ["H", 0.1667, 0.6667, 0.349], ["H", 0.3333, 0.0, 0.349], ["H", 0.1667, 0.1667, 0.349], ["H", 0.3333, 0.5, 0.349], ["H", 0.5, 0.8333, 0.349], ["H", 0.5, 0.3333, 0.349], ["H", 0.6667, 0.6667, 0.349], ["H", 0.8333, 0.0, 0.349], ["H", 0.6667, 0.1667, 0.349], ["H", 0.8333, 0.5, 0.349], ["H", 0.0, 0.8333, 0.349], ["H", 0.0, 0.3333, 0.349], ["Si", 0.0053, 0.5016, 0.9985], ["Si", 0.1679, 0.8356, 0.0007], ["Si", 0.0019, 0.9991, 0.0002], ["Si", 0.1689, 0.3353, 0.9998], ["Si", 0.3328, 0.6645, 0.9993], ["Si", 0.3353, 0.1662, 0.0019], ["Si", 0.4989, 0.4979, 0.9992], ["Si", 0.6678, 0.8342, 0.999], ["Si", 0.4996, 0.002, 0.0022], ["Si", 0.6666, 0.3324, 0.9997], ["Si", 0.8342, 0.6713, 0.9995], ["Si", 0.8347, 0.1687, 0.9995], ["C", 0.1682, 0.6676, 0.0137], ["C", 0.3331, 0.0005, 0.0158], ["C", 0.1675, 0.1679, 0.0139], ["C", 0.3345, 0.5004, 0.0141], ["C", 0.5001, 0.8326, 0.0133], ["C", 0.5016, 0.334, 0.0146], ["C", 0.6652, 0.6663, 0.0136], ["C", 0.8347, 0.0012, 0.0134], ["C", 0.669, 0.1684, 0.0145], ["C", 0.8359, 0.5017, 0.0121], ["C", 0.0004, 0.8334, 0.0148], ["C", 0.0018, 0.3345, 0.0136], ["Si", 0.1668, 0.6666, 0.0559], ["Si", 0.3331, 1.0, 0.057], ["Si", 0.1666, 0.167, 0.0562], ["Si", 0.3336, 0.5002, 0.056], ["Si", 0.4999, 0.8326, 0.0558], ["Si", 0.5005, 0.3337, 0.0563], ["Si", 0.6662, 0.6666, 0.0558], ["Si", 0.8335, 0.0001, 0.0558], ["Si", 0.6674, 0.1673, 0.0563], ["Si", 0.834, 0.5005, 0.0553], ["Si", 0.9998, 0.8332, 0.0564], ["Si", 0.0004, 0.3337, 0.0559], ["C", 0.1667, 0.5, 0.0701], ["C", 0.3333, 0.8333, 0.0701], ["C", 0.1667, 1.0, 0.0701], ["C", 0.3333, 0.3333, 0.0701], ["C", 0.5, 0.6667, 0.0701], ["C", 0.5, 0.1667, 0.0701], ["C", 0.6667, 0.5, 0.0701], ["C", 0.8333, 0.8333, 0.0701], ["C", 0.6667, 1.0, 0.0701], ["C", 0.8333, 0.3333, 0.0701], ["C", 0.0, 0.6667, 0.0701], ["C", 0.0, 0.1667, 0.0701], ["Si", 0.1667, 0.5, 0.1124], ["Si", 0.3333, 0.8333, 0.1124], ["Si", 0.1667, 1.0, 0.1124], ["Si", 0.3333, 0.3333, 0.1124], ["Si", 0.5, 0.6667, 0.1124], ["Si", 0.5, 0.1667, 0.1124], ["Si", 0.6667, 0.5, 0.1124], ["Si", 0.8333, 0.8333, 0.1124], ["Si", 0.6667, 1.0, 0.1124], ["Si", 0.8333, 0.3333, 0.1124], ["Si", 0.0, 0.6667, 0.1124], ["Si", 0.0, 0.1667, 0.1124], ["C", 0.1667, 0.6667, 0.1265], ["C", 0.3333, 0.0, 0.1265], ["C", 0.1667, 0.1667, 0.1265], ["C", 0.3333, 0.5, 0.1265], ["C", 0.5, 0.8333, 0.1265], ["C", 0.5, 0.3333, 0.1265], ["C", 0.6667, 0.6667, 0.1265], ["C", 0.8333, 0.0, 0.1265], ["C", 0.6667, 0.1667, 0.1265], ["C", 0.8333, 0.5, 0.1265], ["C", 0.0, 0.8333, 0.1265], ["C", 0.0, 0.3333, 0.1265], ["Si", 0.1667, 0.6667, 0.1686], ["Si", 0.3333, 0.0, 0.1686], ["Si", 0.1667, 0.1667, 0.1686], ["Si", 0.3333, 0.5, 0.1686], ["Si", 0.5, 0.8333, 0.1686], ["Si", 0.5, 0.3333, 0.1686], ["Si", 0.6667, 0.6667, 0.1686], ["Si", 0.8333, 0.0, 0.1686], ["Si", 0.6667, 0.1667, 0.1686], ["Si", 0.8333, 0.5, 0.1686], ["Si", 0.0, 0.8333, 0.1686], ["Si", 0.0, 0.3333, 0.1686], ["C", 1.0, 0.5, 0.1826], ["C", 0.1667, 0.8333, 0.1826], ["C", 0.0, 0.0, 0.1826], ["C", 0.1667, 0.3333, 0.1826], ["C", 0.3333, 0.6667, 0.1826], ["C", 0.3333, 0.1667, 0.1826], ["C", 0.5, 0.5, 0.1826], ["C", 0.6667, 0.8333, 0.1826], ["C", 0.5, 1.0, 0.1826], ["C", 0.6667, 0.3333, 0.1826], ["C", 0.8333, 0.6667, 0.1826], ["C", 0.8333, 0.1667, 0.1826], ["Si", 1.0, 0.5, 0.2248], ["Si", 0.1667, 0.8333, 0.2248], ["Si", 0.0, 0.0, 0.2248], ["Si", 0.1667, 0.3333, 0.2248], ["Si", 0.3333, 0.6667, 0.2248], ["Si", 0.3333, 0.1667, 0.2248], ["Si", 0.5, 0.5, 0.2248], ["Si", 0.6667, 0.8333, 0.2248], ["Si", 0.5, 1.0, 0.2248], ["Si", 0.6667, 0.3333, 0.2248], ["Si", 0.8333, 0.6667, 0.2248], ["Si", 0.8333, 0.1667, 0.2248], ["C", 0.1667, 0.6667, 0.2389], ["C", 0.3333, 0.0, 0.2389], ["C", 0.1667, 0.1667, 0.2389], ["C", 0.3333, 0.5, 0.2389], ["C", 0.5, 0.8333, 0.2389], ["C", 0.5, 0.3333, 0.2389], ["C", 0.6667, 0.6667, 0.2389], ["C", 0.8333, 0.0, 0.2389], ["C", 0.6667, 0.1667, 0.2389], ["C", 0.8333, 0.5, 0.2389], ["C", 0.0, 0.8333, 0.2389], ["C", 0.0, 0.3333, 0.2389], ["H", 0.1667, 0.6667, 0.2628], ["H", 0.3333, 0.0, 0.2628], ["H", 0.1667, 0.1667, 0.2628], ["H", 0.3333, 0.5, 0.2628], ["H", 0.5, 0.8333, 0.2628], ["H", 0.5, 0.3333, 0.2628], ["H", 0.6667, 0.6667, 0.2628], ["H", 0.8333, 0.0, 0.2628], ["H", 0.6667, 0.1667, 0.2628], ["H", 0.8333, 0.5, 0.2628], ["H", 0.0, 0.8333, 0.2628], ["H", 0.0, 0.3333, 0.2628], ["O", 0.7355, 0.4736, 0.71], ["Tb", 0.5717, 0.9933, 0.7351], ["O", 0.8402, 0.0178, 0.9161], ["O", 0.6549, 0.3243, 0.9631], ["O", 0.5152, 0.1383, 0.8611], ["O", 0.6662, 0.8396, 0.6492], ["Ti", 0.5461, 0.3409, 0.7275], ["O", 0.3336, 0.6705, 0.8123], ["O", 0.217, 0.6499, 0.9092], ["O", 0.2836, 0.4265, 0.9092], ["Tb", 0.0208, 0.0971, 0.8184], ["O", 0.8487, 0.6897, 0.6505], ["O", 0.5056, 0.5084, 0.6494], ["Ti", 0.3141, 0.032, 0.8441], ["O", 0.7722, 0.5124, 0.8867], ["O", 0.006, 0.9876, 0.9639], ["O", 0.1695, 0.0264, 0.6952], ["O", 0.8671, 0.5996, 0.8279], ["O", 0.5024, 0.9938, 0.6479], ["Ti", 0.4274, 0.5903, 0.7364], ["Ti", 0.0258, 0.8685, 0.6787], ["O", 0.3884, 0.8732, 0.6994], ["Ti", 0.822, 0.1707, 0.9223], ["Ti", 0.9644, 0.3038, 0.8633], ["Tb", 0.9164, 0.7431, 0.8723], ["O", 0.0756, 0.2166, 0.8634], ["O", 0.4487, 0.2716, 0.7641], ["Tb", 0.9147, 0.5988, 0.7399], ["O", 0.7821, 0.1702, 0.8733], ["O", 0.1734, 0.8493, 0.9648], ["O", 0.9867, 0.4968, 0.777], ["O", 0.4896, 0.8576, 0.8831], ["O", 0.2367, 0.0906, 0.8142], ["Ti", 0.1523, 0.4943, 0.9332], ["O", 0.8574, 0.8624, 0.6953], ["O", 0.338, 0.999, 0.9198], ["O", 0.5063, 0.7061, 0.7004], ["O", 0.3257, 0.6555, 0.9626], ["Tb", 0.4183, 0.8418, 0.9306], ["O", 0.0402, 0.4992, 0.8501], ["O", 0.4927, 0.0095, 0.9663], ["O", 0.2537, 0.4517, 0.721], ["O", 0.3361, 0.1629, 0.9652], ["O", 0.7259, 0.3208, 0.8134], ["Tb", 0.3974, 0.0812, 0.6792], ["Tb", 0.1529, 0.6396, 0.6812], ["O", 0.9855, 0.4936, 0.6503], ["Ti", 0.3178, 0.3178, 0.9362], ["O", 0.8054, 0.1587, 0.7617], ["Tb", 0.0321, 0.3234, 0.7434], ["Ti", 0.8534, 0.0258, 0.6781], ["O", 0.3742, 0.4799, 0.7761], ["O", 0.5985, 0.7432, 0.8055], ["O", 0.6764, 0.8395, 0.9624], ["O", 0.317, 0.1746, 0.6469], ["Ti", 0.4248, 0.5535, 0.8165], ["O", 0.827, 0.6842, 0.9633], ["Ti", 0.4989, 0.1618, 0.937], ["Tb", 0.272, 0.7027, 0.859], ["O", 0.1824, 0.347, 0.963], ["Ti", 0.5048, 0.8378, 0.673], ["O", 0.627, 0.1189, 0.9188], ["Tb", 0.6625, 0.6296, 0.6826], ["Tb", 0.6845, 0.5159, 0.9311], ["O", 0.5846, 0.1878, 0.7148], ["Ti", 0.4927, 0.8406, 0.7987], ["Ti", 0.1614, 0.9782, 0.9361], ["O", 0.8359, 0.1632, 0.6493], ["O", 0.4864, 0.3117, 0.9186], ["O", 0.1912, 0.1515, 0.9193], ["O", 0.5401, 0.0322, 0.7823], ["O", 0.3447, 0.6906, 0.6495], ["O", 0.5592, 0.5365, 0.7316], ["O", 0.3727, 0.5498, 0.858], ["O", 0.7317, 0.7238, 0.9083], ["O", 0.9973, 0.0139, 0.6494], ["Ti", 0.5875, 0.017, 0.8605], ["O", 0.0428, 0.7406, 0.7047], ["O", 0.1629, 0.8364, 0.6508], ["Ti", 0.7594, 0.6965, 0.8081], ["O", 0.1156, 0.1953, 0.7729], ["O", 0.2719, 0.3465, 0.8222], ["O", 0.1699, 0.8741, 0.8614], ["O", 0.6743, 0.0005, 0.8242], ["Ti", 0.3032, 0.2775, 0.7844], ["Ti", 0.8296, 0.8591, 0.9355], ["O", 0.8375, 0.1795, 0.9631], ["O", 0.9256, 0.257, 0.8202], ["O", 0.4143, 0.2887, 0.7005], ["O", 0.8282, 0.6963, 0.7731], ["O", 0.0284, 0.5009, 0.962], ["O", 0.9912, 0.3477, 0.9083], ["O", 0.0045, 0.8581, 0.9149], ["O", 0.1656, 0.3578, 0.6476], ["O", 0.9784, 0.1762, 0.7023], ["O", 0.8822, 0.8606, 0.8318], ["Tb", 0.2101, 0.2549, 0.6819], ["O", 0.3748, 0.2582, 0.8636], ["Ti", 0.2795, 0.351, 0.8671], ["Ti", 0.9236, 0.4707, 0.8145], ["Ti", 0.7261, 0.1573, 0.7972], ["O", 0.4895, 0.4794, 0.9628], ["O", 0.9899, 0.4621, 0.7137], ["O", 0.6835, 0.997, 0.6947], ["O", 0.4016, 0.9146, 0.8326], ["Tb", 0.8042, 0.322, 0.6812], ["Tb", 0.6228, 0.3779, 0.8531], ["O", 0.6513, 0.3154, 0.6496], ["O", 0.4676, 0.775, 0.7586], ["O", 0.5865, 0.5223, 0.8242]]}, "structure_after_r2scan": {"lattice_angstrom": [[9.228, 5.328, 0.0], [-9.228, 5.328, 0.0], [0.0, 0.0, 44.793]], "sites_fractional": [["Si", 0.993, 0.4955, 0.6131], ["Si", 0.1658, 0.8351, 0.6125], ["Si", 0.9995, 0.0033, 0.6117], ["Si", 0.1653, 0.3405, 0.6121], ["Si", 0.3337, 0.6679, 0.6114], ["Si", 0.3299, 0.1693, 0.6107], ["Si", 0.4984, 0.4992, 0.6125], ["Si", 0.6664, 0.8321, 0.6113], ["Si", 0.5008, 0.9998, 0.6109], ["Si", 0.6612, 0.3313, 0.6124], ["Si", 0.8352, 0.669, 0.6127], ["Si", 0.8323, 0.164, 0.6119], ["C", 0.1636, 0.6655, 0.5994], ["C", 0.333, 0.0007, 0.5982], ["C", 0.1638, 0.1705, 0.5978], ["C", 0.3338, 0.5027, 0.5977], ["C", 0.5001, 0.8332, 0.5974], ["C", 0.4978, 0.3334, 0.5975], ["C", 0.6672, 0.6665, 0.5983], ["C", 0.832, 0.9987, 0.5976], ["C", 0.6666, 0.1666, 0.598], ["C", 0.8303, 0.4999, 0.5987], ["C", 0.0008, 0.8362, 0.5983], ["C", 0.9964, 0.3329, 0.5979], ["Si", 0.1657, 0.666, 0.5562], ["Si", 0.3332, 1.0, 0.5558], ["Si", 0.1658, 0.1675, 0.5557], ["Si", 0.3335, 0.5004, 0.5558], ["Si", 0.5001, 0.833, 0.5554], ["Si", 0.4998, 0.3336, 0.5557], ["Si", 0.6668, 0.6664, 0.556], ["Si", 0.8332, 0.9997, 0.5555], ["Si", 0.6668, 0.1668, 0.5558], ["Si", 0.8326, 0.4998, 0.5562], ["Si", 0.0001, 0.8339, 0.5559], ["Si", 0.9991, 0.3332, 0.5558], ["C", 0.1667, 0.5, 0.5417], ["C", 0.3333, 0.8333, 0.5417], ["C", 0.1667, 1.0, 0.5417], ["C", 0.3333, 0.3333, 0.5417], ["C", 0.5, 0.6667, 0.5417], ["C", 0.5, 0.1667, 0.5417], ["C", 0.6667, 0.5, 0.5417], ["C", 0.8333, 0.8333, 0.5417], ["C", 0.6667, 1.0, 0.5417], ["C", 0.8333, 0.3333, 0.5417], ["C", 0.0, 0.6667, 0.5417], ["C", 0.0, 0.1667, 0.5417], ["Si", 0.1667, 0.5, 0.4994], ["Si", 0.3333, 0.8333, 0.4994], ["Si", 0.1667, 1.0, 0.4994], ["Si", 0.3333, 0.3333, 0.4994], ["Si", 0.5, 0.6667, 0.4994], ["Si", 0.5, 0.1667, 0.4994], ["Si", 0.6667, 0.5, 0.4994], ["Si", 0.8333, 0.8333, 0.4994], ["Si", 0.6667, 1.0, 0.4994], ["Si", 0.8333, 0.3333, 0.4994], ["Si", 0.0, 0.6667, 0.4994], ["Si", 0.0, 0.1667, 0.4994], ["C", 0.1667, 0.6667, 0.4853], ["C", 0.3333, 0.0, 0.4853], ["C", 0.1667, 0.1667, 0.4853], ["C", 0.3333, 0.5, 0.4853], ["C", 0.5, 0.8333, 0.4853], ["C", 0.5, 0.3333, 0.4853], ["C", 0.6667, 0.6667, 0.4853], ["C", 0.8333, 0.0, 0.4853], ["C", 0.6667, 0.1667, 0.4853], ["C", 0.8333, 0.5, 0.4853], ["C", 0.0, 0.8333, 0.4853], ["C", 0.0, 0.3333, 0.4853], ["Si", 0.1667, 0.6667, 0.4432], ["Si", 0.3333, 0.0, 0.4432], ["Si", 0.1667, 0.1667, 0.4432], ["Si", 0.3333, 0.5, 0.4432], ["Si", 0.5, 0.8333, 0.4432], ["Si", 0.5, 0.3333, 0.4432], ["Si", 0.6667, 0.6667, 0.4432], ["Si", 0.8333, 0.0, 0.4432], ["Si", 0.6667, 0.1667, 0.4432], ["Si", 0.8333, 0.5, 0.4432], ["Si", 0.0, 0.8333, 0.4432], ["Si", 0.0, 0.3333, 0.4432], ["C", 1.0, 0.5, 0.4292], ["C", 0.1667, 0.8333, 0.4292], ["C", 0.0, 0.0, 0.4292], ["C", 0.1667, 0.3333, 0.4292], ["C", 0.3333, 0.6667, 0.4292], ["C", 0.3333, 0.1667, 0.4292], ["C", 0.5, 0.5, 0.4292], ["C", 0.6667, 0.8333, 0.4292], ["C", 0.5, 1.0, 0.4292], ["C", 0.6667, 0.3333, 0.4292], ["C", 0.8333, 0.6667, 0.4292], ["C", 0.8333, 0.1667, 0.4292], ["Si", 1.0, 0.5, 0.387], ["Si", 0.1667, 0.8333, 0.387], ["Si", 0.0, 0.0, 0.387], ["Si", 0.1667, 0.3333, 0.387], ["Si", 0.3333, 0.6667, 0.387], ["Si", 0.3333, 0.1667, 0.387], ["Si", 0.5, 0.5, 0.387], ["Si", 0.6667, 0.8333, 0.387], ["Si", 0.5, 1.0, 0.387], ["Si", 0.6667, 0.3333, 0.387], ["Si", 0.8333, 0.6667, 0.387], ["Si", 0.8333, 0.1667, 0.387], ["C", 0.1667, 0.6667, 0.3729], ["C", 0.3333, 0.0, 0.3729], ["C", 0.1667, 0.1667, 0.3729], ["C", 0.3333, 0.5, 0.3729], ["C", 0.5, 0.8333, 0.3729], ["C", 0.5, 0.3333, 0.3729], ["C", 0.6667, 0.6667, 0.3729], ["C", 0.8333, 0.0, 0.3729], ["C", 0.6667, 0.1667, 0.3729], ["C", 0.8333, 0.5, 0.3729], ["C", 0.0, 0.8333, 0.3729], ["C", 0.0, 0.3333, 0.3729], ["H", 0.1667, 0.6667, 0.349], ["H", 0.3333, 0.0, 0.349], ["H", 0.1667, 0.1667, 0.349], ["H", 0.3333, 0.5, 0.349], ["H", 0.5, 0.8333, 0.349], ["H", 0.5, 0.3333, 0.349], ["H", 0.6667, 0.6667, 0.349], ["H", 0.8333, 0.0, 0.349], ["H", 0.6667, 0.1667, 0.349], ["H", 0.8333, 0.5, 0.349], ["H", 0.0, 0.8333, 0.349], ["H", 0.0, 0.3333, 0.349], ["Si", 0.0024, 0.4979, 0.9988], ["Si", 0.1686, 0.8341, 0.9994], ["Si", 0.0021, 0.9984, 0.0002], ["Si", 0.1683, 0.3329, 0.0011], ["Si", 0.331, 0.6611, 0.9993], ["Si", 0.3345, 0.1658, 0.0018], ["Si", 0.5012, 0.4983, 0.0005], ["Si", 0.669, 0.8319, 0.9991], ["Si", 0.5006, 0.0007, 0.0004], ["Si", 0.665, 0.3303, 0.0003], ["Si", 0.8354, 0.6698, 0.9995], ["Si", 0.8342, 0.1662, 0.9995], ["C", 0.1668, 0.6661, 0.0132], ["C", 0.334, 0.9992, 0.0146], ["C", 0.167, 0.1658, 0.0142], ["C", 0.3349, 0.499, 0.0144], ["C", 0.5, 0.8314, 0.0124], ["C", 0.5008, 0.3325, 0.0148], ["C", 0.6671, 0.6656, 0.0139], ["C", 0.835, 0.9997, 0.0133], ["C", 0.6681, 0.1658, 0.014], ["C", 0.8347, 0.4997, 0.0122], ["C", 0.0021, 0.8329, 0.0141], ["C", 0.0008, 0.3322, 0.0138], ["Si", 0.1664, 0.6666, 0.0557], ["Si", 0.3332, 0.9996, 0.0564], ["Si", 0.1664, 0.1663, 0.0564], ["Si", 0.3338, 0.5001, 0.0563], ["Si", 0.4999, 0.8327, 0.0555], ["Si", 0.5001, 0.3332, 0.0566], ["Si", 0.6666, 0.6665, 0.056], ["Si", 0.8336, 0.9999, 0.0558], ["Si", 0.6669, 0.1664, 0.0562], ["Si", 0.8338, 0.5001, 0.0555], ["Si", 0.0004, 0.8331, 0.0561], ["Si", 1.0, 0.3331, 0.0561], ["C", 0.1667, 0.5, 0.0701], ["C", 0.3333, 0.8333, 0.0701], ["C", 0.1667, 1.0, 0.0701], ["C", 0.3333, 0.3333, 0.0701], ["C", 0.5, 0.6667, 0.0701], ["C", 0.5, 0.1667, 0.0701], ["C", 0.6667, 0.5, 0.0701], ["C", 0.8333, 0.8333, 0.0701], ["C", 0.6667, 1.0, 0.0701], ["C", 0.8333, 0.3333, 0.0701], ["C", 0.0, 0.6667, 0.0701], ["C", 0.0, 0.1667, 0.0701], ["Si", 0.1667, 0.5, 0.1124], ["Si", 0.3333, 0.8333, 0.1124], ["Si", 0.1667, 1.0, 0.1124], ["Si", 0.3333, 0.3333, 0.1124], ["Si", 0.5, 0.6667, 0.1124], ["Si", 0.5, 0.1667, 0.1124], ["Si", 0.6667, 0.5, 0.1124], ["Si", 0.8333, 0.8333, 0.1124], ["Si", 0.6667, 1.0, 0.1124], ["Si", 0.8333, 0.3333, 0.1124], ["Si", 0.0, 0.6667, 0.1124], ["Si", 0.0, 0.1667, 0.1124], ["C", 0.1667, 0.6667, 0.1265], ["C", 0.3333, 0.0, 0.1265], ["C", 0.1667, 0.1667, 0.1265], ["C", 0.3333, 0.5, 0.1265], ["C", 0.5, 0.8333, 0.1265], ["C", 0.5, 0.3333, 0.1265], ["C", 0.6667, 0.6667, 0.1265], ["C", 0.8333, 0.0, 0.1265], ["C", 0.6667, 0.1667, 0.1265], ["C", 0.8333, 0.5, 0.1265], ["C", 0.0, 0.8333, 0.1265], ["C", 0.0, 0.3333, 0.1265], ["Si", 0.1667, 0.6667, 0.1686], ["Si", 0.3333, 0.0, 0.1686], ["Si", 0.1667, 0.1667, 0.1686], ["Si", 0.3333, 0.5, 0.1686], ["Si", 0.5, 0.8333, 0.1686], ["Si", 0.5, 0.3333, 0.1686], ["Si", 0.6667, 0.6667, 0.1686], ["Si", 0.8333, 0.0, 0.1686], ["Si", 0.6667, 0.1667, 0.1686], ["Si", 0.8333, 0.5, 0.1686], ["Si", 0.0, 0.8333, 0.1686], ["Si", 0.0, 0.3333, 0.1686], ["C", 1.0, 0.5, 0.1826], ["C", 0.1667, 0.8333, 0.1826], ["C", 0.0, 0.0, 0.1826], ["C", 0.1667, 0.3333, 0.1826], ["C", 0.3333, 0.6667, 0.1826], ["C", 0.3333, 0.1667, 0.1826], ["C", 0.5, 0.5, 0.1826], ["C", 0.6667, 0.8333, 0.1826], ["C", 0.5, 1.0, 0.1826], ["C", 0.6667, 0.3333, 0.1826], ["C", 0.8333, 0.6667, 0.1826], ["C", 0.8333, 0.1667, 0.1826], ["Si", 1.0, 0.5, 0.2248], ["Si", 0.1667, 0.8333, 0.2248], ["Si", 0.0, 0.0, 0.2248], ["Si", 0.1667, 0.3333, 0.2248], ["Si", 0.3333, 0.6667, 0.2248], ["Si", 0.3333, 0.1667, 0.2248], ["Si", 0.5, 0.5, 0.2248], ["Si", 0.6667, 0.8333, 0.2248], ["Si", 0.5, 1.0, 0.2248], ["Si", 0.6667, 0.3333, 0.2248], ["Si", 0.8333, 0.6667, 0.2248], ["Si", 0.8333, 0.1667, 0.2248], ["C", 0.1667, 0.6667, 0.2389], ["C", 0.3333, 0.0, 0.2389], ["C", 0.1667, 0.1667, 0.2389], ["C", 0.3333, 0.5, 0.2389], ["C", 0.5, 0.8333, 0.2389], ["C", 0.5, 0.3333, 0.2389], ["C", 0.6667, 0.6667, 0.2389], ["C", 0.8333, 0.0, 0.2389], ["C", 0.6667, 0.1667, 0.2389], ["C", 0.8333, 0.5, 0.2389], ["C", 0.0, 0.8333, 0.2389], ["C", 0.0, 0.3333, 0.2389], ["H", 0.1667, 0.6667, 0.2628], ["H", 0.3333, 0.0, 0.2628], ["H", 0.1667, 0.1667, 0.2628], ["H", 0.3333, 0.5, 0.2628], ["H", 0.5, 0.8333, 0.2628], ["H", 0.5, 0.3333, 0.2628], ["H", 0.6667, 0.6667, 0.2628], ["H", 0.8333, 0.0, 0.2628], ["H", 0.6667, 0.1667, 0.2628], ["H", 0.8333, 0.5, 0.2628], ["H", 0.0, 0.8333, 0.2628], ["H", 0.0, 0.3333, 0.2628], ["O", 0.726, 0.4564, 0.7085], ["Tb", 0.557, 0.973, 0.736], ["O", 0.8308, 0.0018, 0.9158], ["O", 0.6494, 0.3206, 0.9637], ["O", 0.5125, 0.0929, 0.8578], ["O", 0.6651, 0.8346, 0.6488], ["Ti", 0.5397, 0.3203, 0.7254], ["O", 0.3235, 0.6147, 0.8142], ["O", 0.1844, 0.6177, 0.9099], ["O", 0.297, 0.4364, 0.9128], ["Tb", 0.0462, 0.055, 0.8142], ["O", 0.8488, 0.6835, 0.6494], ["O", 0.5009, 0.5005, 0.6484], ["Ti", 0.3009, 0.9691, 0.8472], ["O", 0.7763, 0.492, 0.8866], ["O", 0.01, 0.9903, 0.9633], ["O", 0.1512, 0.9968, 0.6954], ["O", 0.8633, 0.575, 0.8278], ["O", 0.4997, 0.9873, 0.6479], ["Ti", 0.4174, 0.5772, 0.7338], ["Ti", 0.0178, 0.8346, 0.6779], ["O", 0.3806, 0.8545, 0.6997], ["Ti", 0.8222, 0.1614, 0.9223], ["Ti", 0.9526, 0.2445, 0.8559], ["Tb", 0.917, 0.7213, 0.8723], ["O", 0.0744, 0.1677, 0.8604], ["O", 0.4685, 0.2562, 0.7631], ["Tb", 0.9075, 0.5714, 0.7385], ["O", 0.776, 0.1298, 0.8714], ["O", 0.1798, 0.8488, 0.9626], ["O", 0.9724, 0.4619, 0.7761], ["O", 0.4719, 0.826, 0.8878], ["O", 0.2122, 0.9879, 0.8166], ["Ti", 0.1347, 0.4684, 0.9347], ["O", 0.8495, 0.8413, 0.6944], ["O", 0.3363, 0.0126, 0.918], ["O", 0.5013, 0.6931, 0.6995], ["O", 0.3163, 0.6447, 0.9628], ["Tb", 0.3596, 0.8206, 0.9315], ["O", 0.0274, 0.4442, 0.8464], ["O", 0.4954, 0.0087, 0.9638], ["O", 0.236, 0.4531, 0.7177], ["O", 0.3331, 0.1674, 0.9646], ["O", 0.7305, 0.2837, 0.8171], ["Tb", 0.3716, 0.0505, 0.6794], ["Tb", 0.1518, 0.5826, 0.683], ["O", 0.9816, 0.4825, 0.65], ["Ti", 0.3367, 0.3399, 0.9401], ["O", 0.7836, 0.128, 0.7613], ["Tb", 0.0144, 0.2902, 0.7441], ["Ti", 0.8435, 0.0017, 0.6778], ["O", 0.3589, 0.4576, 0.7729], ["O", 0.581, 0.6905, 0.8051], ["O", 0.6828, 0.8316, 0.9627], ["O", 0.316, 0.1668, 0.6467], ["Ti", 0.4075, 0.4905, 0.8177], ["O", 0.8346, 0.6837, 0.9631], ["Ti", 0.504, 0.1641, 0.9366], ["Tb", 0.2594, 0.6436, 0.8614], ["O", 0.181, 0.3404, 0.9641], ["Ti", 0.5003, 0.8308, 0.6724], ["O", 0.6459, 0.1627, 0.9157], ["Tb", 0.6564, 0.6127, 0.6819], ["Tb", 0.6995, 0.5082, 0.9311], ["O", 0.5734, 0.1668, 0.7122], ["Ti", 0.4785, 0.7905, 0.8003], ["Ti", 0.1607, 0.991, 0.936], ["O", 0.8313, 0.1505, 0.6487], ["O", 0.4883, 0.3195, 0.9168], ["O", 0.1999, 0.1697, 0.9164], ["O", 0.527, 0.9923, 0.785], ["O", 0.3434, 0.6833, 0.6487], ["O", 0.5399, 0.5109, 0.7285], ["O", 0.3292, 0.4569, 0.8568], ["O", 0.7424, 0.7123, 0.908], ["O", 0.9954, 0.0092, 0.6492], ["Ti", 0.5784, 0.9686, 0.861], ["O", 0.0401, 0.7051, 0.7023], ["O", 0.1645, 0.8411, 0.6496], ["Ti", 0.7476, 0.6603, 0.8086], ["O", 0.112, 0.1561, 0.7671], ["O", 0.2895, 0.2771, 0.8134], ["O", 0.1605, 0.805, 0.8654], ["O", 0.657, 0.9461, 0.8245], ["Ti", 0.3078, 0.2677, 0.774], ["Ti", 0.828, 0.8494, 0.936], ["O", 0.8347, 0.1717, 0.9629], ["O", 0.9185, 0.1826, 0.8172], ["O", 0.3847, 0.2545, 0.7034], ["O", 0.8102, 0.6566, 0.7731], ["O", 0.0143, 0.4886, 0.9621], ["O", 0.9948, 0.3192, 0.9091], ["O", 0.0161, 0.8708, 0.9129], ["O", 0.1664, 0.3599, 0.6481], ["O", 0.9695, 0.1515, 0.7022], ["O", 0.8762, 0.8264, 0.8303], ["Tb", 0.1906, 0.2249, 0.6796], ["O", 0.3461, 0.1886, 0.8638], ["Ti", 0.2557, 0.2734, 0.8787], ["Ti", 0.9139, 0.4489, 0.8142], ["Ti", 0.7121, 0.1124, 0.7986], ["O", 0.496, 0.4836, 0.9636], ["O", 0.9649, 0.4208, 0.7135], ["O", 0.6761, 0.9837, 0.6951], ["O", 0.3895, 0.8534, 0.8348], ["Tb", 0.7847, 0.2913, 0.6802], ["Tb", 0.609, 0.3333, 0.8572], ["O", 0.6525, 0.3193, 0.6485], ["O", 0.4545, 0.7463, 0.7588], ["O", 0.58, 0.4814, 0.8268]]}, "definitions": "The barrier for holes is the channel's valence edge less the insulator's, and that for electrons is the insulator's conduction edge less the channel's. By our own rule, the glass's valence edge passes over one filled level for every 20 anions, which in oxides usually puts it 0.2 to 0.7 eV under the highest, and with nitrogen can put it further. Its conduction edge passes over up to as many empty levels that are spread over fewer than ten atoms.", "notes_on_the_results": {"known_limit": "Against 12 measured cases on GaN and SiC, ten of this method's conduction edges were within about 0.8 eV, as often high as low. MgO's was about 3 eV too low, and that of an oxide of Al and Ti 1.5 eV too high. So a change in the barrier for electrons between insulators was no better than predicting none. Where our DFT code holds a lanthanide's 4f shell in the core, it uses pslibrary's PAW files with an added f projector. That projector was set by agreement with VASP, so a repeat in VASP isn't wholly independent. "}, "run_times": ["r²SCAN and HSE06 on the channel's crystal in our DFT code (8 atoms): 8 s on 16 vCPUs (Intel Xeon).", "melt, quench and vibrations of the glass with PET-MAD, 6 runs (98 atoms): 2,085 to 2,365 s each on 4 vCPUs (AMD EPYC).", "r²SCAN relaxation of the glass in our DFT code, 6 runs (98 atoms): 110 to 521 s each on 16 vCPUs (AMD EPYC, Intel Xeon).", "levels of the glass in our DFT code, once with HSE06 and twice with dielectric-dependent PBE0, 6 runs (98 atoms): 219 to 518 s each on 16 vCPUs (AMD EPYC, Intel Xeon).", "melt and quench of the insulator on the channel with PET-MAD, 10 runs (278 atoms): 1,041 to 1,723 s each on 16 vCPUs (AMD EPYC, Intel Xeon).", "r²SCAN relaxation of the stack in our DFT code, 10 runs (374 atoms): 182 to 368 s each on 16 vCPUs (AMD EPYC, Intel Xeon)."]}